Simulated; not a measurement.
{"material": "amorphous SiO₂/largely crystalline HfO₂ with an oxide layer of 50% Gd and 50% Sc, at 3.6×10¹⁴ cations/cm²", "family": "thinner and thicker dipole layers between amorphous silica and largely crystalline hafnia", "design": {"dopant": "Gd", "codopant": "Sc", "share": 50, "cations": 4}, "added_cations_1e14_per_cm2": {"Gd": 1.81, "Sc": 1.81}, "method": "Learned potentials made this structure. NEP89 quenched the two films, and PET-MAD relaxed them, and then, with every mass set to 25 u, melted the middle of the stack at 5000 K, held it at 3200 K for 4.5 ps, cooled it to 1400 K in 9 ps and then to 100 K, and relaxed it. r²SCAN in VASP at 420 eV (PAW, Γ point, dipole correction) then relaxed it for up to 12 steps, towards 0.12 eV/Å. Atoms tagged 0 stayed where the potentials put them, and those tagged 2 moved as one body. A threshold shift is the vacuum step of a blank, which is the same stack with a layer of HfO₂, less this stack's. The learned potential is poor for open 4f shells, so it melted Y in place of Gd, and only the DFT relaxation tells the two apart. There Gd is trivalent, with its 4f electrons held in the core, so their levels are left out of the gap. Our DFT code has no PAW file of Eu, Gd or Yb with 4f in the core, so VASP calculated these cells. The undoped ones are our DFT code's. The blank's layer has as many cations as this one. What HSE06 adds to the blank is taken from a blank with eight. No cell was tested for whether bonds still join the silica to the hafnia.", "check_against_measurements": "At this dose the method failed its check. With La, Al and Y, mean shifts from the blank were 0.165 V off, where predicting no shift gives 0.166, though the three came out in the measured order. From the stack with no layer, which wasn't the check's zero, they were 0.05 V off. The measured values were interpolated or scaled from other doses, and the other elements and quantities are unchecked at this one. Measured with Gd alone, in other stacks: about −0.35 V from a cap of unknown dose, though +0.11 V without the gate's silicon overlayer (Caraveo-Frescas et al., Applied Physics Letters, 2012). Measured with Sc alone, in other stacks: −0.05 V for a whole film of its oxide, with fixed charge taken out (Adachi et al., ECS Transactions 11(4), 157, 2007).", "limits": "There is no silicon channel, gate metal or fixed charge, and the layer was put at the interface by hand. The potentials have no explicit long-range electrostatics. PET-MAD's energies favour large dipoles more than r²SCAN's do, so it probably exaggerates differences between layers. The slab's free faces can set its gap. The melt's height is fixed by an assumed volume for each oxide, which the added thickness mostly repeats.", "note": "This is one small glass. Its step scatters from glass to glass by 0.6 to 1.2 V, depending on the layer, so only the mean of many is a prediction. A state's shares are of its weight inside VASP's PAW spheres, and another division would give other shares.", "zero_of_the_shifts": "The blank only adds HfO₂ to HfO₂, which should shift nothing, yet its vacuum step lies 0.21 ± 0.05 V from that of the stack with no layer, for an unknown cause. So the zero of these shifts is unsure by about that much, and those from the blank were mostly more negative than the measured ones. This layer's mean shift is negative from the blank and positive from the stack with no layer, so the calculation doesn't show which way it moves a threshold.", "threshold_shift_of_all_cells_V": {"mean": -0.132, "standard_error": 0.083, "cells": 128, "mean_from_the_stack_with_no_layer": 0.081}, "r2SCAN": {"vacuum_step_hafnia_less_silica_eV": -2.03, "slab_gap_eV": 3.605, "highest_filled_state_shares": {"Si": 0.01, "O": 0.97, "Hf": 0.0, "Sc": 0.02, "Gd": 0.0}, "lowest_empty_state_shares": {"Si": 0.0, "O": 0.18, "Hf": 0.81, "Sc": 0.01, "Gd": 0.0}, "threshold_shift_V": 0.091, "largest_force_left_eV_per_angstrom": 0.119, "dopants": {"Gd": {"effective_coordination_number": 5.49, "oxygen_bond_angstrom": 2.302, "share_of_its_oxygens_on_Si": 0.5, "share_of_its_oxygens_on_Hf": 0.75}, "Sc": {"effective_coordination_number": 4.12, "oxygen_bond_angstrom": 2.027, "share_of_its_oxygens_on_Si": 0.44, "share_of_its_oxygens_on_Hf": 0.56}}, "Si_O_Si_bridges": 42, "oxygens_on_one_Si": 12, "O_O_bonds": 0}, "structure_from_the_learned_potentials": {"cell_angstrom": [10.5, 10.5, 28.0], "elements": "Si O O Si O O O O O O O O O O Si O O O O Si O Si O Si O O O Si O O Si O Si Si O O O O O Si O O Si Si Si Si Si O O O O O O Si Si O O O Si Si Si Si O O O O O O Si Si O O O O O Hf O O Hf Hf O O O Hf Hf O Hf O Hf O O Hf O O O O O O O O O O Hf Hf O Hf O Hf Hf Hf O O Hf O O O O O O O O Hf O O O O O O Hf O O Hf O Hf Hf O Hf O Hf Hf Hf O O O O Sc O Sc Gd O Gd O O O", "tags": "0110000011001011011111110101001001100110111010111110011011000011000001101222211212122212221112222212212111211111211122111211212112221111222121221111111111", "positions_angstrom": [[5.218, 5.362, 8.171], [0.152, 7.58, 14.683], [0.196, 4.715, 10.181], [4.324, 3.213, 6.282], [1.137, 1.319, 6.098], [6.629, 0.207, 6.301], [0.399, 10.289, 8.252], [4.559, 6.758, 7.612], [3.604, 3.326, 10.087], [9.655, 10.208, 12.552], [2.836, 3.386, 5.64], [2.194, 7.564, 6.828], [1.084, 8.305, 9.943], [7.838, 1.337, 8.418], [2.397, 2.461, 9.477], [8.85, 6.142, 10.298], [4.456, 1.588, 6.411], [9.157, 9.293, 10.075], [5.697, 7.768, 10.959], [1.857, 2.656, 12.349], [5.326, 5.465, 9.792], [3.955, 10.264, 9.406], [2.83, 0.888, 9.282], [5.685, 4.971, 13.872], [0.028, 6.51, 5.68], [9.04, 1.969, 13.877], [10.154, 7.907, 7.833], [10.064, 5.702, 11.342], [5.563, 3.87, 5.406], [4.366, 4.037, 7.705], [10.145, 0.849, 13.647], [4.326, 9.26, 6.46], [7.028, 4.199, 6.108], [9.316, 4.888, 9.274], [9.565, 5.226, 12.79], [3.38, 8.829, 8.824], [7.637, 2.713, 6.316], [4.579, 10.146, 10.89], [4.838, 8.917, 13.141], [1.472, 2.885, 6.377], [3.221, 6.751, 10.854], [7.114, 9.782, 11.773], [5.603, 9.202, 11.723], [0.607, 7.782, 6.51], [1.913, 7.683, 11.154], [0.201, 0.11, 6.631], [8.625, 10.25, 11.309], [5.142, 5.575, 12.376], [1.077, 1.532, 13.237], [6.844, 5.492, 14.916], [2.345, 8.818, 12.203], [1.792, 2.91, 7.968], [9.182, 0.542, 6.32], [4.815, 6.432, 11.009], [7.729, 2.158, 9.801], [9.522, 5.233, 7.729], [8.388, 3.608, 9.474], [8.623, 1.29, 10.832], [10.381, 8.952, 9.065], [7.81, 1.194, 6.816], [5.103, 0.162, 6.852], [3.623, 8.076, 7.399], [0.782, 6.704, 11.878], [6.281, 2.357, 10.423], [5.194, 0.178, 8.46], [0.514, 9.245, 5.796], [6.644, 5.122, 7.403], [0.252, 3.848, 5.904], [9.777, 5.136, 6.142], [3.252, 8.67, 13.56], [1.406, 2.393, 10.8], [8.309, 4.967, 5.42], [10.039, 1.409, 18.348], [5.359, 8.362, 20.769], [5.36, 5.643, 20.585], [1.862, 6.897, 22.166], [1.861, 5.644, 20.585], [5.131, 10.154, 17.808], [8.912, 7.566, 18.654], [5.357, 1.642, 22.158], [0.138, 8.841, 19.064], [3.607, 0.349, 22.523], [1.665, 2.934, 16.842], [7.108, 9.48, 21.055], [0.109, 4.234, 21.072], [1.856, 3.117, 20.776], [3.491, 9.928, 16.526], [7.105, 2.789, 22.592], [8.856, 1.642, 22.161], [8.858, 3.12, 20.779], [2.938, 7.167, 14.136], [0.88, 5.829, 13.977], [7.282, 9.091, 18.997], [7.108, 8.044, 22.588], [1.852, 0.393, 20.571], [8.863, 5.648, 20.591], [8.855, 0.395, 20.572], [1.861, 8.364, 20.768], [4.675, 8.233, 16.269], [0.106, 2.788, 22.594], [5.357, 0.391, 20.571], [2.086, 5.121, 15.49], [3.608, 4.232, 21.065], [1.622, 1.756, 18.448], [0.084, 3.904, 18.874], [5.511, 8.109, 18.156], [3.61, 8.045, 22.587], [1.777, 7.466, 18.749], [6.57, 4.975, 17.082], [0.757, 4.782, 17.057], [4.4, 4.963, 14.852], [3.604, 8.33, 18.969], [5.359, 6.896, 22.167], [4.092, 1.325, 16.195], [4.944, 6.135, 17.508], [2.405, 5.767, 17.854], [7.105, 0.347, 22.528], [3.612, 5.6, 22.54], [1.837, 0.081, 17.465], [7.178, 4.233, 18.969], [3.459, 2.487, 12.795], [3.61, 9.48, 21.051], [3.539, 2.161, 18.932], [10.186, 4.94, 15.342], [7.11, 5.6, 22.545], [8.351, 3.834, 16.689], [8.86, 8.366, 20.777], [9.092, 8.924, 17.078], [8.714, 3.032, 18.433], [5.359, 3.116, 20.773], [0.117, 5.601, 22.548], [1.855, 1.642, 22.159], [5.395, 3.403, 16.909], [5.19, 1.712, 17.957], [3.497, 6.486, 16.126], [10.44, 0.069, 15.03], [0.11, 9.482, 21.053], [0.104, 0.347, 22.528], [8.862, 6.899, 22.173], [0.304, 8.951, 15.988], [7.108, 4.234, 21.07], [2.058, 8.081, 16.784], [3.606, 2.79, 22.588], [0.114, 8.045, 22.587], [6.232, 3.557, 13.327], [4.955, 3.222, 11.499], [1.554, 4.109, 13.021], [8.634, 0.032, 18.328], [8.49, 3.915, 14.326], [2.801, 9.753, 14.657], [3.248, 3.054, 15.115], [7.275, 6.816, 17.868], [7.319, 1.511, 18.238], [10.434, 6.501, 17.969]]}, "structure_after_r2SCAN": {"cell_angstrom": [10.5, 10.5, 28.0], "elements": "Si O O Si O O O O O O O O O O Si O O O O Si O Si O Si O O O Si O O Si O Si Si O O O O O Si O O Si Si Si Si Si O O O O O O Si Si O O O Si Si Si Si O O O O O O Si Si O O O O O Hf O O Hf Hf O O O Hf Hf O Hf O Hf O O Hf O O O O O O O O O O Hf Hf O Hf O Hf Hf Hf O O Hf O O O O O O O O Hf O O O O O O Hf O O Hf O Hf Hf O Hf O Hf Hf Hf O O O O Sc O Sc Gd O Gd O O O", "tags": "0110000011001011011111110101001001100110111010111110011011000011000001101222211212122212221112222212212111211111211122111211212112221111222121221111111111", "positions_angstrom": [[5.218, 5.362, 8.171], [0.086, 7.482, 14.511], [0.104, 4.625, 10.152], [4.324, 3.213, 6.282], [1.137, 1.319, 6.098], [6.629, 0.207, 6.301], [0.399, 10.289, 8.252], [4.559, 6.758, 7.612], [3.431, 3.39, 10.105], [9.644, 10.146, 12.469], [2.836, 3.386, 5.64], [2.194, 7.564, 6.828], [1.069, 8.286, 9.919], [7.838, 1.337, 8.418], [2.318, 2.429, 9.462], [8.82, 6.156, 10.228], [4.456, 1.588, 6.411], [9.119, 9.292, 10.027], [5.624, 7.724, 10.951], [1.726, 2.578, 12.274], [5.323, 5.42, 9.788], [3.961, 10.258, 9.408], [2.854, 0.894, 9.27], [5.549, 4.867, 13.783], [0.028, 6.51, 5.68], [8.916, 1.848, 13.793], [10.154, 7.907, 7.833], [10.007, 5.67, 11.274], [5.563, 3.87, 5.406], [4.366, 4.037, 7.705], [10.06, 0.763, 13.601], [4.326, 9.26, 6.46], [7.028, 4.199, 6.108], [9.235, 4.859, 9.244], [9.455, 5.22, 12.708], [3.38, 8.829, 8.824], [7.637, 2.713, 6.316], [4.565, 10.129, 10.903], [4.765, 8.833, 13.146], [1.472, 2.885, 6.377], [3.167, 6.668, 10.761], [7.076, 9.7, 11.792], [5.554, 9.145, 11.736], [0.607, 7.782, 6.51], [1.88, 7.606, 11.099], [0.201, 0.11, 6.631], [8.56, 10.21, 11.274], [5.022, 5.555, 12.356], [0.992, 1.491, 13.259], [6.689, 5.356, 14.851], [2.33, 8.728, 12.147], [1.792, 2.91, 7.968], [9.182, 0.542, 6.32], [4.754, 6.383, 10.969], [7.641, 2.144, 9.787], [9.522, 5.233, 7.729], [8.257, 3.623, 9.495], [8.491, 1.269, 10.853], [10.381, 8.952, 9.065], [7.81, 1.194, 6.816], [5.103, 0.162, 6.852], [3.623, 8.076, 7.399], [0.746, 6.632, 11.806], [6.153, 2.305, 10.32], [5.194, 0.178, 8.46], [0.514, 9.245, 5.796], [6.644, 5.122, 7.403], [0.252, 3.848, 5.904], [9.777, 5.136, 6.142], [3.178, 8.506, 13.52], [1.287, 2.236, 10.74], [8.309, 4.967, 5.42], [9.81, 1.092, 18.136], [5.134, 7.945, 20.526], [5.135, 5.226, 20.342], [1.637, 6.481, 21.924], [1.636, 5.227, 20.342], [5.008, 9.841, 17.667], [8.73, 7.257, 18.378], [5.132, 1.225, 21.915], [-0.069, 8.515, 18.834], [3.382, -0.068, 22.28], [1.481, 2.633, 16.66], [6.883, 9.063, 20.812], [-0.116, 3.818, 20.829], [1.631, 2.7, 20.533], [3.305, 9.581, 16.521], [6.881, 2.372, 22.349], [8.631, 1.225, 21.918], [8.634, 2.704, 20.537], [2.857, 6.969, 14.014], [0.768, 5.709, 13.87], [7.098, 8.737, 18.774], [6.883, 7.627, 22.346], [1.627, -0.023, 20.328], [8.638, 5.231, 20.348], [8.631, -0.022, 20.329], [1.636, 7.947, 20.525], [4.506, 7.935, 16.126], [-0.118, 2.372, 22.351], [5.132, -0.026, 20.328], [1.936, 4.87, 15.333], [3.384, 3.815, 20.822], [1.376, 1.458, 18.25], [-0.11, 3.532, 18.654], [5.343, 7.787, 17.987], [3.386, 7.629, 22.344], [1.56, 7.139, 18.536], [6.334, 4.667, 16.92], [0.618, 4.484, 16.883], [4.282, 4.763, 14.773], [3.373, 8.138, 18.719], [5.135, 6.479, 21.924], [3.906, 0.96, 16.125], [4.749, 5.851, 17.392], [2.242, 5.462, 17.694], [6.881, -0.069, 22.285], [3.387, 5.184, 22.297], [1.564, -0.231, 17.278], [6.93, 3.854, 18.751], [3.325, 2.394, 12.731], [3.385, 9.064, 20.808], [3.301, 1.837, 18.745], [10.043, 4.821, 15.23], [6.885, 5.184, 22.302], [8.133, 3.576, 16.49], [8.635, 7.95, 20.534], [8.929, 8.61, 16.842], [8.504, 2.722, 18.192], [5.134, 2.699, 20.53], [-0.108, 5.184, 22.305], [1.631, 1.225, 21.916], [5.128, 3.089, 16.713], [4.987, 1.394, 17.807], [3.335, 6.212, 15.976], [10.284, -0.036, 14.983], [-0.114, 9.065, 20.81], [-0.121, -0.07, 22.285], [8.637, 6.482, 21.93], [0.193, 8.815, 15.848], [6.884, 3.818, 20.827], [1.873, 7.77, 16.626], [3.382, 2.373, 22.346], [-0.111, 7.628, 22.344], [6.1, 3.471, 13.189], [4.833, 3.125, 11.437], [1.38, 4.061, 12.809], [8.401, -0.278, 18.089], [8.363, 3.825, 14.154], [2.626, 9.51, 14.646], [3.182, 2.759, 15.056], [7.094, 6.471, 17.669], [7.109, 1.218, 18.006], [10.267, 6.143, 17.853]]}, "run_times": ["melt and quench of 2 cells with the learned potential PET-MAD, 64 runs (154 atoms): 2,725 to 5,747 s each on 4 vCPUs (AMD EPYC, Intel Xeon).", "r²SCAN relaxation in VASP, 128 runs (154 atoms): 889 to 4,118 s each on 16 vCPUs (AMD EPYC, Intel Xeon).", "HSE06 single point in VASP, 4 runs (154 atoms): 1,072 to 1,148 s each on 16 vCPUs (AMD EPYC, Intel Xeon)."]}